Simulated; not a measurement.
{"formula": "B13C2", "space_group": "R-3m", "property": "relaxed structure and formation energy", "method": {"name": "r²SCAN", "program": "dft", "known_error": "On alloys and other crystals with few anions or none in our tests, it missed measured formation enthalpies by 0.05 eV per atom and volumes by 1.5% on average."}, "notes": ["A learned potential took the relaxation's first steps, and DFT finished it. No distortion of lower symmetry was looked for, except any that an order of spins or orbitals brings, so the crystal may be unstable against one.", "The hull is built from a list of measured and predicted phases of these elements, in the same method. Most of those were relaxed by a learned potential and then loosely by DFT, which in a few left the potential's cell as it was.", "The states at the Fermi level are averaged over about 0.1 eV.", "A label such as B1 counts that element's sites, in the structure's order.", "Our list of phases has no other structure of this formula, so none was compared."], "structure": {"cell": {"a": 5.646, "c": 12.092}, "sites": [["B", "3a", 0, 0, 0], ["B", "18h", 0.1054, 0.8946, 0.3869], ["B", "18h", 0.1616, 0.8384, 0.1418], ["C", "6c", 0, 0, 0.1189]], "relaxed_in": "r²SCAN", "before_relaxation": {"source": "a calculated one from the Materials Project", "space_group": "R-3m", "cell": {"a": 5.649, "c": 12.087}, "sites": [["B", "3a", 0, 0, 0], ["B", "18h", 0.1054, 0.8946, 0.3868], ["B", "18h", 0.1616, 0.8384, 0.1418], ["C", "6c", 0, 0, 0.1188]]}}, "values": {"formation_energy_eV_per_atom": -0.092, "energy_above_hull_meV_per_atom": 0, "cohesive_energy_eV_per_atom": 6.47, "band_gap_eV": 0.0, "states_at_fermi_level_per_eV_per_atom": 0.22, "unenhanced_sommerfeld_coefficient_mJ_per_K2_per_mol_of_atoms": 0.52, "density_g_per_cm3": 2.46, "volume_Å3_per_atom": 7.42, "magnetic_order": "none", "dimensions_of_bonding": 3, "is_polar": false, "nearest_neighbours_Å": {"B–C": 1.44, "B–B": 1.76}, "neighbours": {"B1": "2 C at 1.44 Å (180° apart)", "B2": "6 B (1 at 1.76, 3 at 1.79 and 2 at 1.81 Å)", "B3": "1 C at 1.60 Å and 5 B (2 at 1.78, 1 at 1.79 and 2 at 1.81 Å)", "C": "4 B (1 at 1.44 and 3 at 1.60 Å)"}, "lowest_mixture_of_other_formulas": [{"formula": "B4C", "space_group": "Cm", "share_of_atoms": 0.667, "formation_energy_eV_per_atom": -0.127, "structure_is_from": "the Materials Project"}, {"formula": "B", "share_of_atoms": 0.333}], "energy_above_that_mixture_meV_per_atom": -7}, "measured": ["The measured bulk modulus is 239 GPa, at 293 K, by x-ray diffraction under pressure, on a single crystal (Chuvashova et al., arXiv:1703.00939, 2017).", "The measured slope of the bulk modulus with pressure is 3.2, at 293 K, by x-ray diffraction under pressure, on a single crystal (Chuvashova et al., arXiv:1703.00939, 2017).", "Measured on B6.5C (alloy, R-3m): density 2.44 g/cm³ (X-ray)."], "notes_on_the_results": {"notes": ["The formation energy is relative to α-rhombohedral B and graphite.", "The relaxed crystal is itself among the listed phases, one from the Materials Project, and the Materials Project or the COD lists a sample in its space group.", "No moments survive from a start with parallel spins."]}, "run_times": {"relaxation_and_ground_state": ["r²SCAN single point, 4 runs (15 atoms): from 5 s (7×7×7 k-mesh, light settings) to 9 s (784 k-points) on 4 vCPUs (AMD EPYC), summing to 28 s.", "r²SCAN relaxation (15 atoms, 7×7×7 k-mesh, 6 steps): 7 s on 16 vCPUs (AMD EPYC).", "r²SCAN single point with band energies (15 atoms, 500 k-points, bands at 247 k-points): 3 s on 16 vCPUs (AMD EPYC).", "Together these used 4.5 vCPU-minutes."]}}